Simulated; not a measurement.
{"formula": "C10H12O3N2", "space_group": "P1", "property": "Bader charges", "method": {"name": "r²SCAN+rVV10, with Bader's analysis of an all-electron density by linearised augmented plane waves (LAPW), on the structure that was relaxed by PAW", "program": "dft", "known_error": "We give no figure for the error by LAPW, which is used since the crystal has a C–C bond under 1.3 Å. How the electrons of a short C–C bond, triple or double, are divided between its two carbons is sensitive to the method and the basis, so those carbons' own charges are less sure than an element's mean."}, "notes": ["Sites are numbered by element in the order of the structure's list, and are given only where an element's atoms differ by 0.05 e or more.", "A Bader charge is not an oxidation state: in a salt it's usually smaller, and in an alloy it also counts how the atoms share the space.", "Our own script averages the atoms' charges, and gives any maximum of the density on a bond between two like atoms of a non-metal or metalloid to those atoms.", "The remaining notes are on the crystal's structure and ground state.", "In a crystal of molecules, the gap in r²SCAN+rVV10 was typically 35 to 45% narrower than by G₀W₀ in our tests."], "structure": {"cell": {"a": 4.699, "b": 6.052, "c": 9.84, "alpha": 73.67, "beta": 84.32, "gamma": 79.02}, "sites": [["C", "1a", 0, 0, 0], ["C", "1a", 0.0119, 0.4724, 0.3164], ["C", "1a", 0.0481, 0.8953, 0.8734], ["C", "1a", 0.0871, 0.4636, 0.4645], ["C", "1a", 0.1665, 0.2492, 0.2786], ["C", "1a", 0.3512, 0.5996, 0.6059], ["C", "1a", 0.5182, 0.7836, 0.5884], ["C", "1a", 0.6244, 0.3819, 0.9418], ["C", "1a", 0.6546, 0.9381, 0.5756], ["C", "1a", 0.8775, 0.8253, 0.1266], ["H", "1a", 0.1108, 0.0933, 0.3557], ["H", "1a", 0.1026, 0.2551, 0.1741], ["H", "1a", 0.1206, 0.0215, 0.7801], ["H", "1a", 0.2055, 0.0352, 0.0252], ["H", "1a", 0.1514, 0.626, 0.6707], ["H", "1a", 0.2141, 0.739, 0.8977], ["H", "1a", 0.2899, 0.7016, 0.1912], ["H", "1a", 0.4019, 0.2375, 0.274], ["H", "1a", 0.4766, 0.4286, 0.6544], ["H", "1a", 0.7752, 0.0753, 0.5677], ["H", "1a", 0.777, 0.4813, 0.3205], ["H", "1a", 0.846, 0.8494, 0.8526], ["O", "1a", -0.0063, 0.3348, 0.5703], ["O", "1a", 0.2735, 0.6034, 0.4652], ["O", "1a", 0.6158, 0.8195, 0.141], ["N", "1a", 0.0789, 0.677, 0.2096], ["N", "1a", 0.7988, 0.2128, 0.9688]], "relaxed_in": "r²SCAN+rVV10", "starting_structure": "a measured one from the Crystallography Open Database"}, "values": {"mean_charges_e": {"C": 0.52, "H": 0.11, "O": -1.21, "N": -1.43}, "charges_of_unlike_sites_e": {"C1": 0.44, "C2": 0.41, "C3": 0.01, "C4": 1.65, "C5": 0.04, "C6": 0.53, "C7": -0.4, "C8": 0.92, "C9": 0.04, "C10": 1.56, "H1": 0.03, "H2": 0.02, "H3": 0.05, "H4": 0.09, "H5": 0.09, "H6": 0.06, "H7": 0.51, "H8": 0.01, "H9": 0.09, "H10": 0.23, "H11": 0.07, "H12": 0.02, "O1": -1.24, "O2": -1.12, "O3": -1.26, "N1": -1.29, "N2": -1.57}, "mean_basin_volumes_Å3": {"C": 10.4, "H": 6.1, "O": 16.5, "N": 15.9}}, "ground_state": {"method": "r²SCAN+rVV10", "program": "dft", "energy_above_hull_meV_per_atom": 319, "magnetic_order": "none"}, "notes_on_the_results": {"notes": ["The DFT code warned that the density is so flat near the carbons of a short C–C bond that a maximum could easily appear or vanish there, and that even a small error or strain could then change such an atom's charge by over 1 e.", "The remaining notes are on the crystal's structure and ground state.", "Its volume ends 7% smaller than in the measured structure from which it began. The calculation leaves out thermal and zero-point expansion."]}, "run_times": {"this_property": ["r²SCAN+rVV10 all-electron LAPW single point with Bader charges (27 atoms, 168 k-points): 6.5 min on 16 vCPUs (Intel Xeon)."]}}